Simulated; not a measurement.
{"material": "SrIn2", "space_group": "P6_3/mmc (194)", "method": "Plane-wave PAW DFT in our DFT code, on a perfect, fully ordered crystal, which may really be disordered, or stable only at another pressure or temperature. The main method, r²SCAN, relaxed it at 0 K within its space group, and searched its primitive cell for a lower electronic or magnetic state. Its Fermi surface is in r²SCAN, PBEsol, LAK (the meta-GGA of Lebeda, Aschebrock and Kümmel), HSE06 and r²SCAN with spin–orbit coupling, all from that structure and any moments, with no further search. Spin–orbit coupling is left out unless it's named. The interpolated bands were cut into sheets at a row of energies, for a thermal mean at 295 K, and Chambers's formula was summed over the electrons' semiclassical orbits on them, without magnetic breakdown. Except in any section on phonons, the scattering isn't calculated. Every state is assumed to have either the same mean free path λ or the same relaxation time, whose size then cancels from the weak-field Hall coefficient. In r²SCAN, PBEsol, LAK, HSE06 and r²SCAN with spin–orbit coupling the sheets are the program's coarser ones, since the run with the usual ones failed. The Hall tensors for assumed scattering in r²SCAN, PBEsol, LAK, HSE06 and r²SCAN with spin–orbit coupling, at 295 K, and any bands' parts of them, come instead from further runs, in which our own code summed the weak-field limit of Chambers's formula over the sheets' triangles, with no orbits. Those sheets were cut at the usual accuracy, though in LAK without the program's optional refinement.", "definitions": "The Hall tensor R is that of E = (R B) × J, and is negative for electrons. Its mean is a third of its trace. The Hall density is 1/|eR|, from that mean, and counts the carriers only for a single round pocket. ρλ is the resistivity times an equal path, and its mean is that of the mean conductivity. The Hall mobility is the size of the mean R over the mean resistivity, so in an anisotropic metal it mixes directions. It's left out where the anisotropy is extreme, or puts it above the mobility for every choice of axes. The ballistic conductance is per area of the named plane. x lies along a, y in the plane of a and b, and z at right angles to both.", "tests": "Our tests, as shares of a Hall tensor's largest component (or of 0.5e-10 m³/C, if that is more), for assumed scattering: in the main method, finer meshes and sheets moved about 4,000 metals' tensors at 0 K by a median 0.3%, about one in 100 by over 10%, and the worst by 56%. Our own sum over the triangles stands in for the orbits where the usual sheets failed, where ρλ differs over tenfold between directions, or where the tensors at 0 and 295 K lie very far apart. In PBEsol, VASP with BoltzTraP2 repeated 131 cells of up to 8 atoms within a median 2.5% for equal paths and 5% for equal times, though a tenth were over about 20% off, and the worst 73%. The finer settings moved the mean transverse magnetoresistance at 100 T nm by a median 0.3% of itself and up to 20%, where it's over 0.001%. HSE06's k-mesh is twice as coarse as the others', and neither it nor the phonons' meshes were tested.", "lab_check": "Our Hall coefficients missed their lab check, which was fixed beforehand for equal paths. In 15 nonmagnetic compounds at room temperature, two of them silicides and none an aluminide, the main method's differed from the measured ones by a median 59%, with one sign wrong, and 5 of 14 elements' signs were wrong too. For equal times the compounds' differed by 57%, with no sign wrong. With the phonons' own scattering they differed by 39%, with no sign wrong, in the 14 that gave a value. Most of the measurements are of films or were read off figures, and three doubtful ones were left out. Other studies of three of our worst misses, which we looked for only afterwards, differ from those used by up to tenfold and lie nearer to ours, so these figures may overstate our errors up to twofold.", "series": ["The In–Sr system: Hall coefficients"], "doubts": ["Some of these results are doubtful; see the notes after them."], "with_the_phonons'_scattering": "Its phonons weren't calculated, so its stability is unchecked too.", "Hall_coefficient_at_295_K_for_assumed_scattering_1e-10_m3_C": {"r²SCAN": {"equal_mean_free_paths": {"field along a": -21.8, "field along c": -48.6, "mean": -30.7}, "equal_relaxation_times": {"field along a": 72.2, "field along c": -12.8, "mean": 43.9}}, "PBEsol": {"equal_mean_free_paths": {"field along a": -31.6, "field along c": -33.2, "mean": -32.1}, "equal_relaxation_times": {"field along a": 4.0, "field along c": -26.8, "mean": -6.26}}, "LAK": {"equal_mean_free_paths": {"field along a": -16.3, "field along c": -29.9, "mean": -20.8}, "equal_relaxation_times": {"field along a": 128.0, "field along c": 55.3, "mean": 104.0}}, "HSE06": {"equal_mean_free_paths": {"field along a": -18.7, "field along c": -43.4, "mean": -27.0}, "equal_relaxation_times": {"field along a": 84.4, "field along c": 6.44, "mean": 58.4}}, "r²SCAN with spin–orbit coupling": {"equal_mean_free_paths": {"field along a": -25.7, "field along c": -51.7, "mean": -34.4}, "equal_relaxation_times": {"field along a": 42.8, "field along c": -31.1, "mean": 18.2}}}, "its_mean_for_equal_paths": {"sign": "All 5 methods with a value have it negative, though they share that assumption.", "range_across_methods_1e-10_m3_C": 13.6, "as_percent_of_their_mean_size": 47.0, "equal_times_give_the_opposite_sign_in": ["r²SCAN", "LAK", "HSE06", "r²SCAN with spin–orbit coupling"]}, "from_that_mean": {"PBEsol": {"sign": "as of electrons", "Hall_density_1e22_per_cm3": 0.194, "Hall_density_per_atom": 0.0579, "Hall_mobility_for_each_nm_of_path_cm2_V_s": 4.81}}, "by_band_in_r²SCAN_for_equal_paths": {"about": "The bands near the Fermi level, upwards in energy, but for those with next to no part. Two that a screw axis sticks together on a face of the zone count as one.", "bands": [{"percent_of_the_conductivity": 0.2, "part_of_the_mean_Hall_coefficient_1e-10_m3_C": 1.71}, {"percent_of_the_conductivity": 48.4, "part_of_the_mean_Hall_coefficient_1e-10_m3_C": 55.7}, {"percent_of_the_conductivity": 51.3, "part_of_the_mean_Hall_coefficient_1e-10_m3_C": -88.2}]}, "magnetoresistance": {"about": "The rise of the resistivity in a field, in % and to no finer than 0.001, for equal paths. It depends only on the field times the path. A mean is over fields and currents along x, y and z. These values have no lab check.", "transverse_mean": {"r²SCAN": {"100 T nm": 4.6, "1000 T nm": 160.0}, "PBEsol": {"100 T nm": 4.5, "1000 T nm": 120.0}, "LAK": {"100 T nm": 3.1, "1000 T nm": 150.0}, "HSE06": {"100 T nm": 3.9, "1000 T nm": 150.0}, "r²SCAN with spin–orbit coupling": {"100 T nm": 4.9, "1000 T nm": 160.0}}, "longitudinal_mean": {"r²SCAN": {"100 T nm": 1.2, "1000 T nm": 10.0}, "PBEsol": {"100 T nm": 1.2, "1000 T nm": 14.0}, "LAK": {"100 T nm": 0.45, "1000 T nm": 6.6}, "HSE06": {"100 T nm": 0.98, "1000 T nm": 8.9}, "r²SCAN with spin–orbit coupling": {"100 T nm": 1.2, "1000 T nm": 12.0}}, "in_r²SCAN_at_100_T_nm": {"field along x": {"current along x": 1.6, "current along y": 4.3, "current along z": 6.0}, "field along y": {"current along x": 4.3, "current along y": 1.6, "current along z": 6.0}, "field along z": {"current along x": 3.6, "current along y": 3.6, "current along z": 0.52}}}, "Fermi_surface": {"r²SCAN": {"rho_lambda_1e-16_ohm_m2": {"along a": 88.1, "along c": 204.0, "mean": 109.0}, "mean_speed_1e5_m_s": 5.76, "ballistic_conductance_1e15_S_m2": {"(0001)": 0.0447, "(10-10)": 0.078, "(11-20)": 0.0786, "(10-11)": 0.0725}}, "PBEsol": {"rho_lambda_1e-16_ohm_m2": {"along a": 54.5, "along c": 122.0, "mean": 66.8}, "mean_speed_1e5_m_s": 5.7, "ballistic_conductance_1e15_S_m2": {"(0001)": 0.0726, "(10-10)": 0.126, "(11-20)": 0.127, "(10-11)": 0.118}}, "LAK": {"rho_lambda_1e-16_ohm_m2": {"along a": 103.0, "along c": 238.0, "mean": 127.0}, "mean_speed_1e5_m_s": 5.68, "ballistic_conductance_1e15_S_m2": {"(0001)": 0.0386, "(10-10)": 0.0665, "(11-20)": 0.0672, "(10-11)": 0.062}}, "HSE06": {"rho_lambda_1e-16_ohm_m2": {"along a": 90.7, "along c": 213.0, "mean": 112.0}, "mean_speed_1e5_m_s": 6.11, "ballistic_conductance_1e15_S_m2": {"(0001)": 0.0431, "(10-10)": 0.0756, "(11-20)": 0.0764, "(10-11)": 0.0703}}, "r²SCAN with spin–orbit coupling": {"rho_lambda_1e-16_ohm_m2": {"along a": 90.0, "along c": 213.0, "mean": 111.0}, "mean_speed_1e5_m_s": 5.49, "ballistic_conductance_1e15_S_m2": {"(0001)": 0.0437, "(10-10)": 0.0763, "(11-20)": 0.0769, "(10-11)": 0.0708}}}, "at_0_K": {"Hall_coefficient_1e-10_m3_C": {"r²SCAN": {"equal_mean_free_paths": {"field along a": -12.3, "field along c": -46.9, "mean": -23.8}, "equal_relaxation_times": {"field along a": 77.3, "field along c": -14.6, "mean": 46.7}}, "PBEsol": {"equal_mean_free_paths": {"field along a": -45.2, "field along c": -42.1, "mean": -44.2}, "equal_relaxation_times": {"field along a": 5.42, "field along c": -28.4, "mean": -5.84}}, "LAK": {"equal_mean_free_paths": {"field along a": -18.9, "field along c": -32.2, "mean": -23.4}, "equal_relaxation_times": {"field along a": 133.0, "field along c": 61.2, "mean": 109.0}}, "HSE06": {"equal_mean_free_paths": {"field along a": -14.8, "field along c": -43.0, "mean": -24.2}, "equal_relaxation_times": {"field along a": 83.9, "field along c": 4.62, "mean": 57.5}}, "r²SCAN with spin–orbit coupling": {"equal_mean_free_paths": {"field along a": -16.0, "field along c": -50.1, "mean": -27.4}, "equal_relaxation_times": {"field along a": 45.5, "field along c": -36.1, "mean": 18.3}}}, "largest_change_of_a_component_with_finer_meshes_and_sheets_in_r²SCAN": {"equal_mean_free_paths": {"1e-10_m3_C": 2.8, "percent_of_the_largest_component": 6.0}, "equal_relaxation_times": {"1e-10_m3_C": 1.5, "percent_of_the_largest_component": 1.9}}}, "copper_calculated_likewise": {"Hall_coefficient_at_295_K_1e-10_m3_C": {"with_the_phonons'_scattering": {"r²SCAN": -0.399, "PBEsol": -0.389, "RPBE": -0.477}, "equal_mean_free_paths": {"r²SCAN": -0.357, "PBEsol": -0.358, "LAK": -0.35, "HSE06": -0.375}, "equal_relaxation_times": {"r²SCAN": -0.452, "PBEsol": -0.453, "LAK": -0.444, "HSE06": -0.472}}, "transverse_magnetoresistance_at_100_T_nm_percent": {"r²SCAN": 0.027, "PBEsol": 0.027, "LAK": 0.027, "HSE06": 0.028}}, "structure_in_r²SCAN": {"conventional_cell": {"lengths_A": [5.0355, 5.0355, 8.1437], "angles_deg": [90.0, 90.0, 120.0]}, "primitive_vectors_A": [[5.0355, 0.0, 0.0], [-2.5177, 4.3608, 0.0], [0.0, 0.0, 8.1437]], "fractional_sites": [["Sr", 0.0, 0.0, 0.25], ["Sr", 0.0, 0.0, 0.75], ["In", 0.3333, 0.6667, 0.0471], ["In", 0.6667, 0.3333, 0.5471], ["In", 0.6667, 0.3333, 0.9529], ["In", 0.3333, 0.6667, 0.4529]]}, "notes_on_the_results": {"doubts": ["The mean Hall coefficient's sign depends on the scattering: r²SCAN's for equal paths is the opposite of that for equal times, and so may be wrong.", "At 0 K, finer settings move r²SCAN's Hall tensor for equal paths by over 5% of its largest component.", "In r²SCAN its bands' parts of the mean Hall coefficient for equal paths nearly cancel, so unequal scattering could change even its sign.", "In r²SCAN its ρλ differs 2.3-fold between directions, so a polycrystal's Hall coefficient can lie far from this mean."]}, "run_times": ["r²SCAN relaxation of the crystal, with a search for lower electronic states, in our DFT code (6 atoms): 115 s on 32 vCPUs (Intel Xeon).", "r²SCAN Fermi sheets at 295 K, with their orbits in a magnetic field, in our DFT code, in which at least one calculation stopped for want of memory: 16 s on 16 vCPUs (AMD EPYC).", "r²SCAN Fermi sheets at 295 K, with their orbits in a magnetic field, in our DFT code (6 atoms): 190 s on 16 vCPUs (Intel Xeon).", "r²SCAN Fermi sheets at 0 K, with their orbits in a magnetic field, in our DFT code, 2 runs (6 atoms): 24 to 25 s each on 16 vCPUs (AMD EPYC, Intel Xeon).", "PBEsol Fermi sheets at 295 K, with their orbits in a magnetic field, in our DFT code, in which at least one calculation stopped for want of memory: 49 s on 16 vCPUs (Intel Xeon).", "PBEsol Fermi sheets at 295 K, with their orbits in a magnetic field, in our DFT code (6 atoms): 45 s on 16 vCPUs (AMD EPYC).", "PBEsol Fermi sheets at 0 K, with their orbits in a magnetic field, in our DFT code (6 atoms): 14 s on 16 vCPUs (AMD EPYC).", "LAK Fermi sheets at 295 K, with their orbits in a magnetic field, in our DFT code, in which at least one calculation stopped for want of memory: 30 s on 16 vCPUs (AMD EPYC).", "LAK Fermi sheets at 295 K, with their orbits in a magnetic field, in our DFT code (6 atoms): 24 s on 16 vCPUs (AMD EPYC).", "LAK Fermi sheets at 0 K, with their orbits in a magnetic field, in our DFT code (6 atoms): 22 s on 16 vCPUs (Intel Xeon).", "HSE06 Fermi sheets at 295 K, with their orbits in a magnetic field, in our DFT code, in which at least one calculation stopped for want of memory: 24 s on 16 vCPUs (AMD EPYC).", "HSE06 Fermi sheets at 295 K, with their orbits in a magnetic field, in our DFT code (6 atoms): 66 s on 16 vCPUs (AMD EPYC).", "HSE06 Fermi sheets at 0 K, with their orbits in a magnetic field, in our DFT code (6 atoms): 54 s on 16 vCPUs (Intel Xeon).", "r²SCAN with spin–orbit coupling Fermi sheets at 295 K, with their orbits in a magnetic field, in our DFT code, in which at least one calculation stopped for want of memory: 192 s on 16 vCPUs (Intel Xeon).", "r²SCAN with spin–orbit coupling Fermi sheets at 295 K, with their orbits in a magnetic field, in our DFT code (6 atoms): 64 s on 16 vCPUs (Intel Xeon).", "r²SCAN with spin–orbit coupling Fermi sheets at 0 K, with their orbits in a magnetic field, in our DFT code (6 atoms): 39 s on 16 vCPUs (Intel Xeon).", "r²SCAN Fermi sheets at 295 K, for the sum over their triangles, in our DFT code (6 atoms): 366 s on 16 vCPUs (AMD EPYC).", "PBEsol Fermi sheets at 295 K, for the sum over their triangles, in our DFT code, 2 runs (6 atoms): 42 to 147 s each on 16 vCPUs (AMD EPYC, Intel Xeon).", "LAK Fermi sheets at 295 K, for the sum over their triangles, in our DFT code (6 atoms): 31 s on 16 vCPUs (AMD EPYC).", "HSE06 Fermi sheets at 295 K, for the sum over their triangles, in our DFT code, 2 runs (6 atoms): 269 to 620 s each on 16 vCPUs (Intel Xeon).", "r²SCAN with spin–orbit coupling Fermi sheets at 295 K, for the sum over their triangles, in our DFT code, 2 runs (6 atoms): 72 to 687 s each on 16 vCPUs (AMD EPYC, Intel Xeon)."]}